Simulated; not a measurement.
{"formula": "Rb2VBr4Cl2", "space_group": "I4/mmm", "property": "magnetic ground state among collinear orders", "method": {"name": "r²SCAN+U+rVV10 (U = 1 eV on V)", "program": "dft", "known_error": "On oxides and halides with a U in our tests, it told rightly whether a magnet has a net moment or is an antiferromagnet in 158 of 184, missed measured ordered moments by 0.3 μB on average, and gave an order to 10 of 11 that really have none. Its competing phases and elements may have used any of our builds. Put on one zero, their energies agreed within 0.13 meV per atom in nine of ten, but about one magnetic run in fifty ended in another state."}, "notes": ["The moments are spins alone, and a site's is that within a sphere whose radius is about 0.4 of its atom's shortest bond.", "In our tests on five chlorides and bromides, the gap in r²SCAN with a U was up to 1.5 eV too narrow.", "A U can give moments to a compound with one d electron that really has none, as it does the metal SrVO₃, and VO₂, whose ions really pair."], "caution": "Some of these results are doubtful; see the notes after them.", "values": {"magnetic_order": "antiferromagnetic", "kind_of_order_is_decided_in_this_method": true, "net_moment_μB_per_formula_unit": 0.0, "site_moments_μB": {"V": [0.97, -0.97], "Cl": [0.04, -0.04]}, "list_of_orders": [{"order": "the ground state's order (spins opposed in half of the V–V pairs at 7.11 Å and all at 7.43 Å)", "energy_meV_per_magnetic_atom": -1.1}, {"order": "spins opposed in half of the V–V pairs at 7.11 Å and half at 7.43 Å", "energy_meV_per_magnetic_atom": -0.5}, {"order": "spins opposed in all of the V–V pairs at 7.11 Å and none at 7.43 Å", "energy_meV_per_magnetic_atom": 0.0}, {"order": "parallel spins", "energy_meV_per_magnetic_atom": 0}]}, "structure": {"cell": {"a": 7.432, "c": 9.572}, "sites": [["Rb", "4d", 0, 0.5, 0.25], ["V", "2a", 0, 0, 0], ["Br", "8h", 0.2396, 0.2396, 0], ["Cl", "4e", 0, 0, 0.2359]], "relaxed_in": "r²SCAN+U+rVV10 (U = 1 eV on V)", "starting_structure": "a calculated one, made by putting other elements into a structure from the Materials Project or the Crystallography Open Database and relaxing it with the learned potential PET-OMat"}, "ground_state": {"method": "r²SCAN+U+rVV10", "program": "dft", "energy_above_hull_meV_per_atom": 8}, "notes_on_the_results": {"notes": ["By their coarse meshes of k-points, the list's energies can be several meV off.", "Spins are opposed in half of the V–V pairs at 7.11 Å and in all at 7.43 Å. The spins form alternating (110) layers, 5.3 Å apart. With its spins parallel, the net moment is 1.00 μB per formula unit, which counts the spin outside the spheres too. The spins lie 7.1 Å or more apart and hardly couple, so they would be paramagnetic at all but the lowest temperatures.", "This is the lowest state found from eight collinear starts. The list's distances and energies, per V, are from rougher runs with fewer k-points, on the structure relaxed from parallel spins. With the full k-points, and relaxed only where that promised a gain, this state lies 1.0 meV per V below parallel spins. Relaxing this order promised next to no gain, so its structure is the one to which the parallel start relaxed. The list leaves out the state without moments, which lies at +819.", "The electrons with a U may settle in several states, and this is the lowest that a search found in this cell."]}}